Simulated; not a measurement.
{"formula": "Ag4Ga", "space_group": "Fdd2", "property": "Bader charges", "method": {"name": "r²SCAN, with Bader's analysis of the density", "program": "our DFT code", "known_error": "In our tests on over 100 crystals, our DFT code's and VASP's mean charges of an element differed by 0.01 e in the median, and by about 0.3 e at most, in perchlorates, where our DFT code's match a calculation with all the electrons."}, "notes": ["A Bader charge is not an oxidation state: in a salt it's usually smaller, and in an alloy it also counts how the atoms share the space.", "Our own script averages the atoms' charges, and gives any maximum of the density on a bond between two like atoms of a non-metal or metalloid to those atoms.", "Electrons between the atoms, as in an electride, count as an atom's unless the density has a maximum there.", "The remaining notes are on the crystal's structure and ground state.", "Another structure of this formula, one from Alexandria in space group I4/m, lies 10 meV per atom below the crystal."], "structure": {"cell": {"a": 9.867, "b": 13.567, "c": 5.118}, "sites": [["Ag", "16b", 0.0386, 0.1985, 0], ["Ag", "16b", 0.0468, 0.0999, 0.5137], ["Ga", "8a", 0, 0, 0.0584]], "relaxed_in": "r²SCAN", "starting_structure": "a calculated one from the Alexandria database"}, "values": {"mean_charges_e": {"Ag": -0.07, "Ga": 0.29}, "mean_basin_volumes_Å3": {"Ag": 17.5, "Ga": 15.5}}, "ground_state": {"method": "r²SCAN", "program": "our DFT code", "energy_above_hull_meV_per_atom": 31, "magnetic_order": "none"}, "run_times": {"this_property": ["Our DFT code, r²SCAN single point with Bader charges (10 atoms, 500 k-points): 39 s on 4 vCPUs (AMD EPYC)."]}}